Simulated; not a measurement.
{"material": "amorphous Si₆₇H₂₅C₈ at 2.216 g/cm³", "family": "covalent amorphous films", "design": {"base": "Si", "second": "H", "second_percent": 25, "third": "C", "third_percent": 8, "fourth": null, "fourth_percent": 0, "packing": 99}, "nominal_atomic_percent": {"C": 8.0, "H": 25.0, "Si": 67.0}, "method": "One cell of this glass, which learned potentials quenched from the melt and DFT then relaxed. One cell's values scatter about the glass's. Springs hindered gas molecules from forming while it was hot, and where there is Si they also hinder any O from bonding to C or H. The density is an input. So fast a quench leaves far more dangling bonds than a real film has, and the composition may really crystallise or unmix. VASP then calculated the cells in r²SCAN+rVV10 at one k-point, without spin. A learned potential proposes how the ions follow a strain or a field, and directions in which it slides are pinned. That can leave one cell's modulus a fifth too high. The moduli are Voigt's averages, an upper bound. Neighbours are counted within 0.4 Å of the sum of their covalent radii but not across four-membered rings, and their means are over the atoms other than hydrogen. The mean bond length averages each kind of bond's median, and leaves out bonds to hydrogen. The formation energy is from the elements' crystals and molecules, with no correction. The electrons' responses are plain r²SCAN's. The spectrum is of independent electrons on a finer mesh, with the empty bands raised by HSE06's shift. The index is at 633 nm, from ε∞ in a finite field, with that spectrum's dispersion.", "check_against_measurements": {"summary": "Against measurements on deposited films, at their measured densities, this method's mean error, and its root-mean-square error in a change, were: Young's modulus 15% high and 31% (9 cases, and 4 with no value); index 31% high and 76% (10 cases, and 7 with no value); dielectric constant κ 4% low and 23% (13 cases, and 1 with no value). Over amorphous materials of all sorts, they were 1% high and 2% for 50 bond lengths, and 1% high and 13% for 53 coordination numbers. The index did no better than predicting no change. No formation energy or thermal conductivity was compared.", "properties": {"Young's modulus": {"bar": "missed, with an error in a change of 31%, against a bar of 22% and 143% for predicting no change", "least_change_taken_as_resolved": "37%"}, "dielectric constant κ": {"bar": "missed, with an error in a change of 23%, against a bar of 15% and 40% for predicting no change", "least_change_taken_as_resolved": "27%"}, "mean bond length": {"bar": "missed, with an error in a change of 2.7% among films, against a bar of 2% and 22% for predicting no change", "least_change_taken_as_resolved": "4%"}, "mean coordination number": {"bar": "missed, with an error in a change of 13% (15% among films), against a bar of 10% and 69% for predicting no change", "least_change_taken_as_resolved": "17%"}}, "failed": {"refractive index": "an error in a change of 76%, against a bar of 3.5% and 18% for predicting no change"}}, "caution": "Some of these results are doubtful; see the notes after them.", "atoms_in_the_cell": {"C": 9, "H": 30, "Si": 80}, "density_g_per_cm3": 2.216, "youngs_modulus_gpa": 103.934, "mean_coordination": 3.978, "mean_bond_length_angstrom": 2.302, "formation_energy_ev_per_atom": 0.198, "pressure_gpa": 2.677, "bulk_modulus_gpa": 69.031, "shear_modulus_gpa": 41.605, "failures": [], "structure_from_the_learned_potential": {"cubic_cell_side_angstrom": 12.136, "positions_angstrom": {"C": [[3.707, 4.206, 5.99], [4.726, 6.144, 2.954], [4.11, 2.942, 3.837], [3.804, 11.834, 3.631], [3.097, 3.67, 4.709], [3.15, 11.376, 4.951], [4.88, 7.798, 5.784], [5.767, 3.807, 0.608], [6.302, 1.53, 2.735]], "H": [[6.238, 5.075, 4.895], [2.495, 7.505, 3.138], [4.945, 8.778, 6.255], [3.88, 3.408, 6.709], [5.796, 6.184, 0.448], [4.839, 7.026, 6.549], [3.986, 5.829, 2.221], [4.92, 4.354, 1.019], [1.923, 2.896, 7.953], [3.972, 7.755, 5.19], [6.664, 4.153, 1.127], [2.729, 4.519, 4.12], [4.015, 5.704, 0.102], [3.149, 6.881, 8.316], [4.673, 4.671, 5.802], [1.498, 5.209, 7.575], [11.959, 3.872, 8.553], [5.649, 5.593, 2.804], [5.752, 7.638, 5.152], [3.903, 10.999, 5.653], [4.702, 5.307, 8.36], [4.92, 7.208, 2.837], [3.87, 9.177, 3.617], [4.997, 3.577, 3.763], [4.348, 5.971, 3.954], [12.059, 8.562, 0.388], [3.072, 4.956, 6.455], [3.696, 2.934, 2.822], [4.271, 3.415, 8.468], [2.486, 10.518, 4.785]], "Si": [[9.805, 3.971, 0.053], [4.666, 10.221, 2.927], [8.237, 1.28, 10.446], [11.346, 7.823, 11.439], [0.28, 5.584, 1.817], [6.526, 0.312, 11.957], [1.937, 7.752, 8.165], [1.317, 7.718, 5.934], [5.288, 6.027, 9.516], [6.671, 7.357, 0.376], [12.017, 9.508, 6.368], [5.912, 0.898, 6.123], [6.129, 1.223, 9.361], [11.76, 10.239, 4.128], [10.482, 6.121, 0.569], [12.126, 11.867, 6.549], [2.578, 1.286, 9.851], [5.198, 9.745, 9.059], [7.195, 12.129, 2.159], [6.837, 2.435, 7.539], [8.111, 8.235, 6.917], [10.275, 8.707, 7.774], [1.756, 4.983, 10.627], [1.56, 2.658, 5.055], [1.57, 7.709, 1.995], [11.5, 11.1, 0.897], [1.415, 3.79, 0.49], [8.249, 3.641, 10.538], [7.55, 4.391, 4.855], [7.859, 7.305, 10.452], [0.494, 6.818, 9.832], [8.993, 5.718, 3.691], [9.407, 8.947, 10.952], [8.809, 5.425, 9.084], [10.826, 6.482, 8.449], [5.465, 2.007, 1.069], [10.973, 4.479, 3.359], [6.537, 7.864, 8.691], [11.824, 4.063, 5.486], [1.959, 10.081, 10.985], [11.605, 6.274, 6.27], [2.933, 12.031, 8.069], [3.234, 11.945, 11.478], [0.992, 10.052, 2.267], [0.688, 1.445, 3.283], [2.108, 0.499, 6.006], [10.269, 10.334, 9.406], [2.343, 0.02, 2.484], [8.871, 0.432, 0.572], [9.583, 7.138, 5.377], [1.29, 4.106, 8.545], [4.925, 1.219, 3.967], [3.083, 1.6, 0.879], [2.863, 8.271, 0.09], [8.542, 6.881, 1.736], [0.24, 1.283, 10.059], [4.433, 2.73, 9.767], [9.776, 9.221, 4.39], [2.835, 9.792, 8.853], [7.981, 10.147, 5.602], [5.236, 10.725, 11.201], [4.973, 9.159, 0.759], [11.122, 1.247, 8.068], [5.223, 11.778, 7.942], [9.661, 2.885, 2.134], [11.71, 2.636, 11.838], [8.283, 4.165, 7.092], [5.963, 4.142, 10.895], [9.342, 10.285, 0.682], [7.768, 2.457, 3.513], [11.209, 0.296, 4.467], [6.891, 10.228, 3.526], [9.242, 1.35, 5.013], [9.204, 0.094, 8.676], [12.036, 11.165, 10.727], [8.094, 0.103, 6.571], [11.283, 1.26, 1.52], [10.194, 2.843, 6.583], [3.533, 6.391, 11.013], [8.565, 9.059, 2.444]]}}, "structure_relaxed_by_dft": {"cubic_cell_side_angstrom": 12.136, "positions_angstrom": {"C": [[3.756, 4.261, 5.962], [4.731, 6.175, 2.931], [4.097, 2.96, 3.848], [3.794, 11.83, 3.623], [3.089, 3.702, 4.716], [3.115, 11.358, 4.939], [4.91, 7.799, 5.778], [5.783, 3.818, 0.606], [6.306, 1.552, 2.762]], "H": [[6.275, 5.197, 4.835], [2.502, 7.49, 3.113], [4.959, 8.778, 6.265], [4.017, 3.453, 6.649], [5.756, 6.143, 0.383], [4.863, 7.013, 6.533], [4.022, 5.874, 2.16], [4.933, 4.362, 1.028], [2.0, 2.915, 7.913], [4.008, 7.759, 5.172], [6.69, 4.165, 1.12], [2.703, 4.546, 4.119], [3.974, 5.68, 0.137], [3.179, 6.943, 8.469], [4.684, 4.778, 5.703], [1.586, 5.247, 7.603], [12.019, 3.85, 8.531], [5.671, 5.642, 2.803], [5.795, 7.661, 5.153], [3.857, 10.932, 5.632], [4.665, 5.287, 8.33], [4.91, 7.247, 2.854], [3.831, 9.167, 3.589], [5.0, 3.583, 3.78], [4.309, 5.968, 3.911], [12.009, 8.526, 0.416], [3.123, 4.976, 6.488], [3.695, 2.937, 2.825], [4.228, 3.392, 8.443], [2.423, 10.528, 4.727]], "Si": [[9.774, 3.92, 0.056], [4.65, 10.212, 2.922], [8.136, 1.204, 10.509], [11.308, 7.796, 11.45], [0.298, 5.562, 1.81], [6.508, 0.219, 12.083], [1.951, 7.769, 8.224], [1.363, 7.705, 5.986], [5.253, 6.002, 9.489], [6.657, 7.297, 0.368], [12.068, 9.538, 6.372], [5.911, 0.848, 6.098], [6.111, 1.25, 9.334], [11.758, 10.234, 4.159], [10.47, 6.072, 0.556], [12.113, 11.896, 6.624], [2.572, 1.263, 9.845], [5.19, 9.74, 9.032], [7.197, 12.125, 2.172], [6.823, 2.399, 7.48], [8.118, 8.207, 6.92], [10.293, 8.717, 7.735], [1.755, 4.977, 10.614], [1.567, 2.659, 5.082], [1.583, 7.708, 1.967], [11.487, 11.077, 0.906], [1.405, 3.764, 0.461], [8.239, 3.58, 10.514], [7.552, 4.455, 4.849], [7.854, 7.313, 10.449], [0.486, 6.826, 9.863], [9.057, 5.739, 3.704], [9.398, 8.961, 10.91], [8.831, 5.422, 9.127], [10.835, 6.493, 8.449], [5.491, 2.018, 1.073], [11.011, 4.463, 3.372], [6.513, 7.848, 8.688], [11.799, 4.042, 5.514], [1.954, 10.09, 10.995], [11.638, 6.264, 6.286], [2.951, 12.05, 8.042], [3.234, 11.948, 11.481], [0.97, 10.058, 2.274], [0.656, 1.428, 3.329], [2.096, 0.508, 6.007], [10.294, 10.335, 9.374], [2.314, 0.024, 2.507], [8.919, 0.445, 0.599], [9.645, 7.175, 5.375], [1.345, 4.108, 8.519], [4.901, 1.226, 3.965], [3.096, 1.575, 0.896], [2.872, 8.269, 0.06], [8.537, 6.844, 1.735], [0.228, 1.3, 10.079], [4.396, 2.744, 9.761], [9.758, 9.234, 4.31], [2.826, 9.822, 8.857], [7.975, 10.111, 5.579], [5.238, 10.713, 11.17], [4.99, 9.153, 0.735], [11.083, 1.276, 8.116], [5.231, 11.785, 7.943], [9.675, 2.88, 2.18], [11.677, 2.596, 11.865], [8.232, 4.208, 7.1], [5.957, 4.142, 10.882], [9.323, 10.28, 0.652], [7.755, 2.499, 3.546], [11.198, 0.293, 4.545], [6.871, 10.211, 3.51], [9.218, 1.346, 5.017], [9.18, 0.089, 8.722], [12.031, 11.168, 10.734], [8.128, 0.056, 6.583], [11.265, 1.247, 1.554], [10.139, 2.847, 6.603], [3.542, 6.363, 11.022], [8.532, 9.048, 2.397]]}}, "notes_on_the_results": {"known_limit": "A later test found that the cells of amorphous Si₆₇H₂₅C₈ at 2.216 g/cm³ (a packing of 99) have partly unmixed. On average, Si is 94% of the atoms in a cell's richer half and 48% in the other, where a random mix would give about 74% and 60%. The means over the cells may therefore depend on their size, and needn't be a uniform film's. "}, "run_times": ["melt and quenches on learned NEPs in LAMMPS, and an anneal on PET-MAD-S 1.6, 6 runs (119 to 121 atoms): 6,244 to 7,835 s each on 4 vCPUs (AMD EPYC).", "r²SCAN+rVV10 relaxation in VASP, 6 runs (119 to 121 atoms): 317 to 716 s each on 16 vCPUs (AMD EPYC, Intel Xeon).", "r²SCAN response to a field in VASP, 3 runs (119 to 121 atoms): 1,183 to 2,536 s each on 16 vCPUs (AMD EPYC, Intel Xeon).", "r²SCAN+rVV10 force constants in VASP, 3 runs (119 to 121 atoms): 438 to 765 s each on 16 vCPUs (AMD EPYC, Intel Xeon).", "r²SCAN+rVV10 elastic constants in VASP, 6 runs (119 to 121 atoms): 788 to 2,378 s each on 16 vCPUs (AMD EPYC, Intel Xeon).", "HSE06 levels in VASP, 4 runs (119 to 121 atoms): 95 to 521 s each on 16 vCPUs (AMD EPYC, Intel Xeon).", "r²SCAN optical spectrum in VASP, 4 runs (119 to 121 atoms): 379 to 663 s each on 16 vCPUs (AMD EPYC).", "r²SCAN response to a field in VASP, with no result: 138 s on 16 vCPUs (AMD EPYC)."]}